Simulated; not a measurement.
{"material": "amorphous Si₈₇O₇C₆ at 2.470 g/cm³", "family": "covalent amorphous films", "design": {"base": "Si", "second": "C", "second_percent": 6, "third": "O", "third_percent": 7, "fourth": null, "fourth_percent": 0, "packing": 104}, "nominal_atomic_percent": {"C": 6.0, "O": 7.0, "Si": 87.0}, "method": "One cell of this glass, which learned potentials quenched from the melt and DFT then relaxed. One cell's values scatter about the glass's. Springs hindered gas molecules from forming while it was hot, and O from bonding to C or H. The density is an input. So fast a quench leaves far more dangling bonds than a real film has, and the composition may really crystallise or unmix. VASP then calculated the cells in r²SCAN+rVV10 at one k-point, without spin. A cell counts as relaxed if no force is over 0.15 eV/Å. A learned potential proposes how the ions follow a strain or a field, and directions in which it slides are pinned. That can leave one cell's modulus a fifth too high. The moduli are Voigt's averages, an upper bound. Neighbours are counted within 0.4 Å of the sum of their covalent radii but not across four-membered rings, and their means are over the atoms other than hydrogen. The mean bond length averages each kind of bond's median, and leaves out bonds to hydrogen. The formation energy is from the elements' crystals and molecules, whose runs had their own cutoff and k-meshes, with no correction. The electrons' responses are plain r²SCAN's. The spectrum is of independent electrons on a finer mesh, with the empty bands raised by HSE06's shift. The index is at 633 nm, from ε∞ in a finite field, with that spectrum's dispersion. A defect's absorption can pull a cell's index below √ε∞.", "check_against_measurements": {"summary": "Against measurements on deposited films, at their measured densities, this method's mean error, and its root-mean-square error in a change, were: Young's modulus 15% high and 31% (9 cases, and 4 with no value); index 31% high and 76% (10 cases, and 7 with no value); dielectric constant κ 4% low and 23% (13 cases, and 1 with no value). Over amorphous materials of all sorts, they were 1% high and 2% for 50 bond lengths, and 1% high and 13% for 53 coordination numbers. The index did no better than predicting no change. No formation energy or thermal conductivity was compared.", "properties": {"Young's modulus": {"bar": "missed, with an error in a change of 31%, against a bar of 22% and 143% for predicting no change", "least_change_taken_as_resolved": "37%"}, "dielectric constant κ": {"bar": "missed, with an error in a change of 23%, against a bar of 15% and 40% for predicting no change", "least_change_taken_as_resolved": "27%"}, "mean bond length": {"bar": "missed, with an error in a change of 2.7% among films, against a bar of 2% and 22% for predicting no change", "least_change_taken_as_resolved": "4%"}, "mean coordination number": {"bar": "missed, with an error in a change of 13% (15% among films), against a bar of 10% and 69% for predicting no change", "least_change_taken_as_resolved": "17%"}}, "failed": {"refractive index": "an error in a change of 76%, against a bar of 3.5% and 18% for predicting no change"}}, "atoms_in_the_cell": {"C": 6, "O": 7, "Si": 87}, "density_g_per_cm3": 2.47, "youngs_modulus_gpa": 132.495, "mean_coordination": 3.82, "mean_bond_length_angstrom": 2.239, "formation_energy_ev_per_atom": -0.062, "pressure_gpa": 1.358, "bulk_modulus_gpa": 86.354, "shear_modulus_gpa": 53.242, "hse06_gap_between_levels_at_gamma_ev": 0.585, "failures": ["It gave no response to a field. Its ε∞ was very uneven or far too large, as a level in the gap can make it, and is left out."], "structure_from_the_learned_potential": {"cubic_cell_side_angstrom": 12.088, "positions_angstrom": {"C": [[1.716, 6.881, 0.87], [1.218, 8.857, 10.698], [1.197, 0.878, 2.003], [1.25, 11.955, 11.167], [3.975, 8.642, 0.041], [3.936, 11.77, 0.632]], "O": [[7.724, 11.509, 9.66], [3.515, 10.544, 10.22], [1.516, 10.761, 8.503], [8.694, 10.497, 11.884], [1.716, 10.042, 1.126], [7.871, 8.915, 10.087], [6.046, 10.438, 11.346]], "Si": [[6.349, 10.337, 3.322], [4.245, 8.552, 7.248], [9.536, 7.029, 1.532], [7.078, 7.263, 1.844], [7.559, 8.15, 8.662], [1.859, 10.519, 10.081], [2.392, 5.29, 3.585], [5.22, 12.032, 2.101], [10.74, 6.492, 11.676], [9.597, 3.28, 6.73], [4.119, 7.263, 10.781], [4.504, 10.87, 6.858], [8.19, 1.918, 12.068], [10.95, 6.342, 7.257], [11.009, 3.441, 9.773], [3.23, 11.06, 4.92], [0.862, 0.037, 7.756], [1.352, 3.371, 4.402], [5.08, 7.721, 5.167], [1.81, 8.525, 3.841], [10.805, 7.031, 5.08], [4.081, 1.334, 11.713], [4.079, 5.642, 5.076], [5.476, 5.115, 8.155], [0.899, 5.823, 11.584], [12.065, 9.854, 3.361], [4.531, 5.139, 11.84], [7.7, 4.108, 11.375], [9.49, 1.845, 8.83], [12.053, 2.311, 1.371], [10.7, 8.258, 8.454], [3.281, 5.183, 7.174], [9.319, 3.468, 4.356], [5.678, 3.928, 10.117], [0.941, 6.826, 2.573], [4.393, 1.033, 7.72], [2.086, 8.64, 0.263], [4.098, 9.139, 3.624], [4.156, 0.868, 3.962], [11.395, 8.482, 10.63], [11.637, 4.169, 7.631], [2.009, 1.583, 10.632], [5.42, 7.359, 8.844], [10.319, 10.075, 11.921], [10.128, 10.289, 7.405], [10.845, 12.044, 8.797], [8.281, 1.526, 3.66], [1.045, 11.725, 5.47], [2.265, 7.285, 7.572], [0.138, 0.078, 3.366], [11.393, 3.633, 3.29], [8.75, 10.184, 3.185], [9.0, 8.571, 4.913], [11.435, 11.936, 11.147], [6.539, 5.188, 0.99], [0.682, 3.388, 11.455], [2.464, 2.027, 2.821], [7.551, 10.333, 10.757], [5.651, 4.012, 4.597], [7.628, 1.054, 9.984], [7.691, 4.821, 7.14], [4.753, 8.002, 1.635], [8.044, 9.497, 6.808], [9.496, 5.116, 10.337], [7.428, 0.856, 5.708], [10.948, 5.914, 3.029], [2.002, 11.677, 0.808], [3.281, 6.057, 1.568], [7.198, 7.276, 4.177], [6.829, 1.597, 1.834], [1.904, 7.261, 9.893], [4.438, 10.348, 11.588], [5.357, 1.96, 5.717], [9.928, 0.143, 2.867], [5.654, 3.516, 2.33], [3.716, 3.156, 1.112], [11.708, 9.913, 5.7], [10.381, 9.135, 1.93], [2.251, 1.771, 8.265], [5.415, 1.655, 9.764], [7.687, 5.107, 4.843], [0.808, 7.937, 5.844], [6.515, 10.826, 5.668], [8.911, 6.307, 8.456], [1.648, 3.517, 6.816], [9.632, 0.936, 6.537], [10.244, 1.084, 0.674]]}}, "structure_relaxed_by_dft": {"cubic_cell_side_angstrom": 12.088, "positions_angstrom": {"C": [[1.702, 6.82, 0.834], [1.216, 8.862, 10.697], [1.187, 0.873, 2.014], [1.307, 11.96, 11.192], [3.977, 8.641, 0.063], [3.954, 11.807, 0.666]], "O": [[7.648, 11.455, 9.644], [3.546, 10.537, 10.237], [1.518, 10.765, 8.516], [8.727, 10.516, 11.865], [1.724, 10.028, 1.144], [7.886, 8.879, 10.111], [6.062, 10.401, 11.398]], "Si": [[6.396, 10.272, 3.216], [4.258, 8.57, 7.219], [9.545, 7.056, 1.551], [7.077, 7.278, 1.912], [7.596, 8.161, 8.655], [1.884, 10.526, 10.094], [2.406, 5.241, 3.556], [5.251, 12.035, 2.122], [10.701, 6.52, 11.648], [9.657, 3.195, 6.515], [4.151, 7.341, 10.732], [4.526, 10.878, 6.836], [8.198, 1.874, 12.068], [10.934, 6.31, 7.266], [10.929, 3.419, 9.728], [3.217, 11.047, 4.923], [0.83, 0.045, 7.796], [1.344, 3.332, 4.451], [5.048, 7.742, 5.142], [1.762, 8.492, 3.83], [10.799, 7.027, 5.1], [4.072, 1.413, 11.766], [4.066, 5.66, 5.065], [5.515, 5.103, 8.131], [0.845, 5.811, 11.528], [12.057, 9.876, 3.399], [4.724, 5.325, 11.731], [7.719, 4.072, 11.394], [9.436, 1.797, 8.846], [12.073, 2.337, 1.366], [10.699, 8.294, 8.4], [3.298, 5.19, 7.181], [9.292, 3.55, 4.211], [5.688, 3.915, 10.111], [0.974, 6.774, 2.566], [4.399, 1.02, 7.746], [2.079, 8.621, 0.271], [4.02, 9.117, 3.604], [4.181, 0.846, 3.994], [11.384, 8.509, 10.613], [11.588, 4.113, 7.586], [2.011, 1.614, 10.629], [5.45, 7.378, 8.786], [10.353, 10.104, 11.94], [10.095, 10.439, 7.395], [10.843, 12.06, 8.944], [8.253, 1.583, 3.621], [1.049, 11.743, 5.49], [2.283, 7.294, 7.569], [0.11, 0.104, 3.394], [11.416, 3.643, 3.264], [8.802, 10.21, 3.212], [9.021, 8.589, 4.937], [11.502, 11.948, 11.202], [6.605, 5.21, 1.01], [0.62, 3.378, 11.413], [2.456, 1.964, 2.909], [7.553, 10.303, 10.777], [5.627, 4.015, 4.596], [7.624, 0.995, 10.002], [7.716, 4.74, 7.083], [4.733, 7.943, 1.652], [8.05, 9.536, 6.81], [9.469, 5.125, 10.327], [7.401, 0.862, 5.648], [10.97, 5.929, 3.032], [2.023, 11.669, 0.835], [3.243, 5.822, 1.414], [7.194, 7.296, 4.248], [6.806, 1.631, 1.81], [1.906, 7.268, 9.878], [4.447, 10.363, 11.628], [5.35, 1.976, 5.74], [9.911, 0.188, 2.901], [5.647, 3.556, 2.32], [3.625, 3.211, 1.259], [11.698, 9.918, 5.745], [10.409, 9.145, 1.94], [2.251, 1.757, 8.269], [5.407, 1.639, 9.81], [7.662, 5.121, 4.817], [0.802, 7.93, 5.867], [6.519, 10.803, 5.583], [8.88, 6.265, 8.423], [1.649, 3.528, 6.843], [9.525, 0.896, 6.644], [10.266, 1.094, 0.702]]}}, "run_times": ["melt and quenches on learned NEPs in LAMMPS, and an anneal on PET-MAD-S 1.6, 6 runs (100 atoms): 2,539 to 5,620 s each on 4 vCPUs (AMD EPYC, Intel Xeon).", "r²SCAN+rVV10 relaxation in VASP, 6 runs (100 atoms): 649 to 1,998 s each on 16 vCPUs (AMD EPYC).", "r²SCAN response to a field in VASP, 3 runs (100 atoms): 2,168 to 2,847 s each on 16 vCPUs (AMD EPYC, Intel Xeon).", "r²SCAN+rVV10 force constants in VASP, 3 runs (100 atoms): 930 to 2,437 s each on 16 vCPUs (AMD EPYC, Intel Xeon).", "r²SCAN+rVV10 elastic constants in VASP, 6 runs (100 atoms): 1,059 to 2,644 s each on 16 vCPUs (AMD EPYC, Intel Xeon).", "HSE06 levels in VASP, 4 runs (100 atoms): 94 to 214 s each on 16 vCPUs (AMD EPYC).", "r²SCAN optical spectrum in VASP, 4 runs (100 atoms): 751 to 921 s each on 16 vCPUs (AMD EPYC, Intel Xeon).", "r²SCAN response to a field in VASP, with no result: 257 s on 16 vCPUs (AMD EPYC)."]}